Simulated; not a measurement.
{"formula": "InPO4", "space_group": "Cmcm", "property": "point defect", "of": {"defect": "Zn on In's site"}, "method": {"name": "r²SCAN supercell at one k-point, searched from several starting structures in PBEsol, corrected for its size, and set against HSE06's band edges", "program": "VASP 6.6.1, with our DFT code for the band edges and the permittivity, and pydefect 0.10.1 for the correction", "known_error": "Twenty-four acceptors' levels were 0.26 eV from measured ones on average, and mostly too deep, and localised holes were up to 0.8 eV too deep; formation energies were 0.5 eV off for Schottky and Frenkel pairs, nearly all in halides, and a like calculation of neutral oxygen vacancies was 0.8 eV off."}, "notes": ["Charges from +3 to −1 were calculated, in a supercell of 96 atoms whose images lie 10.7 Å apart. There, at one mean-value k-point, away from Γ, VASP relaxed 15 defect structures with PBEsol, and then, with r²SCAN, the best at each charge that the defect held. A relaxation stops, often at its first step in the second functional, once it is predicted to gain under 4 meV more in the first or 8 meV in the second, and that gain is counted. One that runs out of steps may have up to 50 meV left. The size correction (after Kumagai and Oba) uses a static permittivity of 6.1 to 11.8 by axis.", "The remaining notes are on the crystal's structure and ground state.", "The gap in r²SCAN is typically 20 to 30% too narrow, by our tests."], "caution": "Some of these results are doubtful; see the notes after them.", "structure": {"cell": {"a": 5.334, "b": 8.029, "c": 6.813}, "sites": [["In", "4a", 0, 0, 0], ["P", "4c", 0, 0.3528, 0.25], ["O", "8f", 0, 0.2537, 0.0609], ["O", "8g", 0.239, 0.4666, 0.25]], "relaxed_in": "r²SCAN", "starting_structure": "a measured one from the Crystallography Open Database"}, "values": {"host_band_gap_eV": 4.46, "stable_charges": [0, -1], "further_charges_may_be_stable": true, "transition_levels": [{"charges": "0/-1", "above_valence_band_eV": 1.49, "below_conduction_band_eV": 2.97, "kind": "hole localised at the defect"}], "formation_energy_with_fermi_level_at_valence_band_top_eV": {"+1": 2.12, "0": 1.38, "-1": 2.87}, "formation_energy_with_fermi_level_in_mid_gap_eV": 0.64, "growth_for_these_energies": {"favours_the_defect": "most", "chemical_potentials_from_elements_at_0_K_eV": {"Zn": -2.6, "In": -3.56}, "in_equilibrium_with": ["O₂ gas at 1000 K and 1 bar", "solid Zn₂P₂O₇ from the Materials Project"]}, "unpaired_electrons": {"0": 1, "-1": 0}, "capture_of_a_carrier": {"charge_before": 0, "captures": "electron", "zero_phonon_line_eV": 2.97, "relaxation_energy_eV": 1.43, "mean_phonon_energy_meV": 87, "huang_rhys_factor": 16.5, "classical_barrier_to_nonradiative_capture_eV": 0.41, "emission_peak_if_radiative_eV": 1.54, "emission_width_at_300_K_eV": 0.86}}, "ground_state": {"method": "r²SCAN", "program": "our DFT code", "energy_above_hull_meV_per_atom": 0, "magnetic_order": "none"}, "notes_on_the_results": {"notes": ["Aligned by the mean electrostatic potential, HSE06's valence-band top lies 0.84 eV below r²SCAN's, and its conduction-band bottom 0.30 eV above r²SCAN's, whose gap is 3.32 eV with the supercell's settings. Unless it is said below, a deep level stays put while those edges move, so its depth changes by that edge's shift.", "At the level (0/−1) the hole is localised on a single O (one with 1 P and 1 Zn neighbours). Its energy is taken from the orbital that it empties, in the distorted cell with that orbital filled, since r²SCAN would spread it out, and moves with the valence-band top from r²SCAN to HSE06. It isn't known whether the defect can turn positive, since no starting structure put a second hole into the first one's distortion.", "At a charge of −1, it has 6 O at 1.99 to 2.22 Å, where In had 6 O at 2.08 to 2.22 Å. At a charge of 0 the defect has the localised hole. 77% of its orbital is on one O. The O's bond to P, of 1.50 Å, lengthens by 0.10 Å, and its bond to Zn, of 1.99 Å, lengthens by 0.23 Å.", "At a charge of +1 it or the atoms near it can rearrange, but the best such structure that was found misses being stable by 0.74 eV where it comes nearest: it has 5 O at 1.91 to 2.21 Å, where In had 6 O at 2.08 to 2.22 Å (of which 1 O is now 2.44 Å away), and lies 0.3 Å off the site, and two O have formed a bond of 1.55 Å.", "At a charge of 0 the defect can capture an electron from the conduction-band bottom, which frees 2.97 eV. The atoms then move, by 2.8 amu^½ Å in mass-weighted distance, and give 1.43 eV to phonons, so the emission peaks at 1.54 eV. Of that relaxation, 0.38 eV is the correction for the cell's size, mostly for the ions' polarisation beyond it. The motion and its forces are only those within the cell. By the forces that set off that motion, the phonons' mean energy is 87 meV, and so the Huang–Rhys factor is 16. That makes the band 0.83 eV wide at half its height in the cold, and 0.86 eV at 300 K. The two states' parabolas cross 0.41 eV up, which is the classical barrier to capture without light. Any error in HSE06's gap passes into these energies. Stiff modes rule the phonons' mean energy, so the Huang–Rhys factor is a lower bound. In our tests in GaN, this method's emission peaks were 0.15 to 0.9 eV too low.", "By this method a hole also traps itself in the perfect crystal, by 0.65 eV, so no more than the rest of its depth binds it to the defect.", "O₂ is taken as no richer than at 1000 K and 1 bar, and all else is at 0 K. With the Fermi level less than 1.59 eV below the conduction-band bottom its energy is below zero, so it would form until it had pushed the Fermi level back.", "Only the nearest neighbours are listed, so longer bonds may be left out. HSE06 often makes so wide a gap too narrow, by a few tenths of an eV or, in the widest, by over 2 eV, so levels may lie further from one edge or both than is given, and one just inside the true gap may be missed. The edges' error also passes into the formation energies of charged states, and of those with a shallow or localised carrier."]}, "run_times": {"this_property": ["Our DFT code, r²SCAN single point (12 atoms, 60 k-points): 4 s on 4 vCPUs (AMD EPYC).", "Our DFT code, HSE06 single point with band energies (12 atoms, 48 k-points, bands at 1 k-point): 19 s on 16 vCPUs (AMD EPYC).", "Our DFT code, r²SCAN single point with band energies (12 atoms, 180 k-points, bands at 4 k-points): 6 s on 4 vCPUs (AMD EPYC).", "Our DFT code, r²SCAN DFPT Γ-point phonons, permittivity and Born charges with their ground state (12 atoms, 60 k-points, further k-points of its own for the field's response): 15 s on 16 vCPUs (AMD EPYC).", "pydefect, finite-size charge corrections, 23 runs: 2 to 4 s each on 4 vCPUs, summing to 62 s.", "Its runs, timed or not, include those on the perfect crystal, and any on an element, but not those behind its hull of competing phases."]}}